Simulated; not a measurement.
{"formula": "CuAs2F8", "space_group": "C2/m", "property": "magnetic ground state among collinear orders", "method": {"name": "r²SCAN+U+rVV10 (U = 3 eV on Cu)", "program": "dft", "known_error": "It can choose the wrong order, or give one to a crystal that really has none, and on three antiferromagnets of divalent Cu in our tests, r²SCAN with a U made the strongest coupling 1.3 to 1.9 times the measured one. Its competing phases and elements may have used any of our builds. Put on one zero, their energies agreed within 0.13 meV per atom in nine of ten, but about one magnetic run in fifty ended in another state."}, "notes": ["The moments are spins alone, and a site's is that within a sphere whose radius is about 0.4 of its atom's shortest bond.", "A label such as F1 counts that element's sites, in the structure's order.", "In our tests on five chlorides and bromides, the gap in r²SCAN with a U was up to 1.5 eV too narrow. We have tested no fluoride, whose gap may be several eV too narrow."], "caution": "Some of these results are doubtful; see the notes after them.", "values": {"magnetic_order": "antiferromagnetic", "kind_of_order_is_decided_in_this_method": true, "net_moment_μB_per_formula_unit": 0.0, "site_moments_μB": {"Cu": [0.76, -0.76], "F1": [0.04, -0.04]}, "list_of_orders": [{"order": "the ground state's order (spins opposed in all of the Cu–Cu pairs at 4.75 Å and all at 6.03 Å)", "energy_meV_per_magnetic_atom": -0.7}, {"order": "spins opposed in all of the Cu–Cu pairs at 4.75 Å and half at 6.03 Å", "energy_meV_per_magnetic_atom": -0.6}, {"order": "spins opposed in all of the Cu–Cu pairs at 4.75 Å and none at 6.03 Å", "energy_meV_per_magnetic_atom": -0.5}, {"order": "spins opposed in none of the Cu–Cu pairs at 4.75 Å and all at 6.03 Å", "energy_meV_per_magnetic_atom": -0.1}, {"order": "parallel spins", "energy_meV_per_magnetic_atom": 0}]}, "structure": {"cell": {"a": 9.403, "b": 7.559, "c": 4.745, "beta": 101.64}, "sites": [["Cu", "2a", 0, 0, 0], ["As", "4i", 0.2859, 0, 0.4841], ["F", "4i", 0.1148, 0, 0.7376], ["F", "4i", 0.3927, 0, 0.2171], ["F", "8j", 0.1667, 0.162, 0.2818]], "relaxed_in": "r²SCAN+U+rVV10 (U = 3 eV on Cu)", "starting_structure": "a calculated one from the Alexandria database"}, "ground_state": {"method": "r²SCAN+U+rVV10", "program": "dft", "energy_above_hull_meV_per_atom": 120}, "notes_on_the_results": {"notes": ["By their coarse meshes of k-points, the list's energies can be several meV off.", "The lowest orders that were compared lie within 1 meV per magnetic atom of each other, so in this method the crystal would order only below about 10 K, if at all, unless other pairs of spins couple more strongly.", "Spins are opposed in all of the Cu–Cu pairs at 4.75 Å and in all at 6.03 Å.", "This is the lowest state found from seven collinear starts. The list's distances and energies, per Cu, are from rougher runs with fewer k-points, on the structure relaxed from parallel spins. With the full k-points, and relaxed only where that promised a gain, this state lies 0.7 meV per Cu below parallel spins. Relaxing this order promised next to no gain, so its structure is the one to which the parallel start relaxed. The list leaves out further states, from 0.0 up.", "The electrons with a U may settle in several states, and this is the lowest that a search found in this cell."]}}